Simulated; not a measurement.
{"formula": "YCrW2O8", "space_group": "P2/c", "property": "Bader charges", "method": {"name": "r²SCAN+U (U = 1 eV on Cr and 3 eV on W), with Bader's analysis of the density", "program": "our DFT code", "known_error": "In our tests on over 100 crystals, our DFT code's and VASP's mean charges of an element differed by 0.01 e in the median, and by about 0.3 e at most, in perchlorates, where our DFT code's match a calculation with all the electrons."}, "notes": ["Sites are numbered by element in the order of the structure's list, and are given only where an element's atoms differ by 0.05 e or more.", "A Bader charge is not an oxidation state: in a salt it's usually smaller, and in an alloy it also counts how the atoms share the space.", "Our own script averages the atoms' charges, and gives any maximum of the density on a bond between two like atoms of a non-metal or metalloid to those atoms.", "The values leave out spin–orbit coupling.", "The remaining notes are on the crystal's structure and ground state.", "The gap in r²SCAN+U may be too narrow, but a U on Mo or W can also open a gap in a crystal that is really a metal.", "The magnetic orders were compared without spin–orbit coupling, which is strong on W, and can change which is lowest.", "r²SCAN+U can choose the wrong magnetic order, or give one to a crystal that really has none."], "caution": "The crystal's structure or ground state is in some doubt; see the notes after the results.", "structure": {"cell": {"a": 5.201, "b": 5.598, "c": 10.793, "beta": 116.23}, "sites": [["Y", "2e", 0, 0.1704, 0.25], ["Cr", "2f", 0.5, 0.8261, 0.25], ["W", "4g", 0.2441, 0.3333, 0.9965], ["O", "4g", 0.1765, 0.3992, 0.616], ["O", "4g", 0.2555, 0.1082, 0.1252], ["O", "4g", 0.2773, 0.1474, 0.8565], ["O", "4g", 0.3288, 0.3802, 0.4083]], "relaxed_in": "r²SCAN+U (U = 1 eV on Cr and 3 eV on W)", "starting_structure": "a calculated one from the Materials Project"}, "values": {"mean_charges_e": {"Y": 2.28, "Cr": 1.89, "W": 2.89, "O": -1.25}, "charges_of_unlike_sites_e": {"O1": -1.25, "O2": -1.23, "O3": -1.23, "O4": -1.28}, "mean_basin_volumes_Å3": {"Y": 12.0, "Cr": 8.4, "W": 9.8, "O": 12.6}}, "ground_state": {"method": "r²SCAN+U", "program": "our DFT code", "energy_above_hull_meV_per_atom": 82, "magnetic_order": "ferromagnetic"}, "notes_on_the_results": {"notes": ["The remaining notes are on the crystal's structure and ground state.", "A U works against bonds between atoms of Mo or W, and favours moments in their place. In this crystal, atoms of Mo or W have moments, and their polyhedra share edges or faces. Not all such neighbours really bond. But if these do, their moments, their couplings and the gap may be false, and a form with shorter bonds may be more stable. An oxide may also seem much more stable than it is: of 36 with such moments, the U lowered the energy above the hull in 28, and by over 100 meV per atom in 11."]}, "run_times": {"this_property": ["Our DFT code, r²SCAN+U single point with Bader charges (24 atoms, 168 k-points, spin-polarised): 50 s on 16 vCPUs (AMD EPYC)."]}}